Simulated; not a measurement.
{"formula": "AgAsSe2", "space_group": "R-3m", "property": "relaxed structure and ground state", "method": {"name": "B3LYP", "program": "dft", "in_general": "The crystal is relaxed with density functional theory in a plane-wave PAW code, using B3LYP, a hybrid functional that was fitted to molecules, with a fifth of exact exchange, with spin. DFT starts from a learned potential's guess (PET-MAD or PET-OMat) where that lies near the starting structure, and from the starting structure too where the guess goes far. A few collinear magnetic orders are tried wherever a moment survives, and the relaxation keeps the starting symmetry unless such an order lowers it. All this is at 0 K, for perfectly ordered crystals, without zero-point energy, spin–orbit coupling, a Hubbard U or long-range dispersion forces. Here r²SCAN relaxes each crystal first and searches its magnetic orders. B3LYP then relaxes it again on a coarser k-mesh, and its energy is corrected to the usual mesh by the change that r²SCAN shows between the two. In HSE06, where we tested it, that leaves an error of about 2 meV per atom in an insulator, and up to 20 in a metal. Where both functionals give a crystal no moments and a gap of over 0.15 eV, and r²SCAN shows that the coarser mesh displaces its structure, that is corrected in the same way."}, "structure": {"cell": {"a": 3.969, "c": 20.274}, "sites": [["Ag", "3a", 0, 0, 0], ["As", "3b", 0, 0, 0.5], ["Se", "6c", 0, 0, 0.2429]], "relaxed_in": "B3LYP", "starting_structure": "a measured one from the Crystallography Open Database", "before_relaxation": {"space_group": "R-3m", "cell": {"a": 3.915, "c": 20.376}, "sites": [["Ag", "3a", 0, 0, 0], ["As", "3b", 0, 0, 0.5], ["Se", "6c", 0, 0, 0.24]]}}, "values": {"volume_Å3_per_atom": 23.05, "density_g_per_cm3": 6.14, "formation_energy_eV_per_atom": 0.004, "band_gap_eV": 0.78, "least_direct_gap_eV": 1.47, "magnetic_order": "none"}, "measured": ["Measured at an unlisted temperature: a = 3.915 Å and c = 20.376 Å (Izvestiya Vysshikh Uchebnykh Zavedenii, Khimiya i Khimicheskaya Tekhnologiya 28, 7, 1985; COD 1509200). The relaxed volume is 2.3% larger. In the measured cell, the relaxed fractional coordinates put every atom within 0.06 Å of its measured place."], "notes_on_the_results": {"notes": ["Relaxed AgAsSe₂: space group R-3m, 4 atoms in the primitive cell, 23.05 Å³ per atom, 6.14 g/cm³", "Neighbours: Ag has 6 Se at 2.94 Å [AgSe₆ octahedron, angles 85 to 95°]. As has 6 Se at 2.76 Å [AsSe₆ octahedron]. Se has 3 As at 2.76 Å and 3 Ag at 2.94 Å. The shortest Ag–Ag distance is 3.97 Å.", "Formation energy: 0.004 eV per atom, from fcc Ag (space group Fm-3m), grey As (space group R-3m) and trigonal Se (space group P3_121).", "Magnetism: no moments. No lower state with moments came from a search in r²SCAN, or from a start with high spins in B3LYP.", "r²SCAN had relaxed the crystal to 21.45 Å³ per atom. On B3LYP's coarser k-mesh, r²SCAN has false forces of up to 0.03 eV/Å and a false stress of up to 0.19 GPa, which couldn't be corrected for. So the structure is less sure than usual.", "Band gap (B3LYP): 0.78 eV, indirect, from a point near k = (0.22, 0.22, 0) to the zone-boundary point k = (0, 0, 1.5). The least direct gap is 1.47 eV, at a point near k = (0, 0.19, 0.21). On this structure r²SCAN's gap is 0.15 eV, and its least direct gap is 0.87 eV. Here k is in the reciprocal axes of the conventional cell."]}, "run_times": {"this_calculation": ["r²SCAN single point, 7 runs (4 atoms): from 3 s (500 k-points) to 8 s (108 k-points, spin-polarised) on 4 vCPUs, summing to 35 s.", "r²SCAN relaxation, 2 runs (4 atoms): 17 s (256 k-points, 5 steps) and 42 s (512 k-points, 8 steps) on 4 vCPUs (Intel Xeon).", "B3LYP single point, 6 runs (4 atoms): from 10 s to 22 s (both of those: 108 k-points) on 16 vCPUs (AMD EPYC), summing to 95 s.", "PBEsol+U single point (4 atoms, 32 k-points, spin-polarised): 3 s on 4 vCPUs (AMD EPYC).", "B3LYP relaxation (4 atoms, 108 k-points, 7 steps): 69 s on 16 vCPUs (Intel Xeon).", "r²SCAN single point with band energies, 4 runs (4 atoms, 256 k-points): from 4 s (bands at 49 k-points) to 8 s (bands at 151 k-points) on 4 vCPUs (Intel Xeon), summing to 22 s.", "B3LYP single point with band energies (4 atoms, 196 k-points, bands at 8 k-points): 41 s on 16 vCPUs (AMD EPYC).", "Together these used 63 vCPU-minutes."]}}